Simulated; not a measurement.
{"material": "amorphous TeO₂", "defect": "interstitial C", "method": "These results are calculated by density functional theory, in the hybrid HSE06 unless a key names another functional. The film is modelled by 6 periodic cells, with no surface, which were chosen from 8 for a low energy and a wide gap. First the learned potential PET-MAD-S 1.6 quenched them from the melt at about 50 K/ps, with springs to keep hot anions from pairing. r²SCAN then aged each by keeping whichever of over 100 local disturbances lowered it, and r²SCAN+rVV10 relaxed it to zero stress. Plain r²SCAN then relaxed its atoms once more. Each site is a random hollow of a cell. The film only relaxes about the defect, and isn't melted or annealed with it, so an impurity that was there during growth may be bonded otherwise. The search can move the defect by a bond or more, and to another place at each charge. Our plane-wave PAW DFT code relaxed each charge at fixed volume and spin, first in r²SCAN (500 eV) from distorted starts and from the neighbouring charges' structures, and then in HSE06 (450 eV) from the best of those, at Γ. Spin–orbit coupling and zero-point motion are left out. Charged cells have Kumagai and Oba's correction, and vertical levels that of Gake et al., both in our own code, with the film's dielectric constants from perturbation theory in r²SCAN, at Γ in one to three of its cells.", "known_error": "In our tests, mostly on vacancies, H and main-group guests in oxides and nitrides, a site's thermodynamic level in HSE06 moved by 0.05 eV in VASP at the same structures (root mean square), by 0.2 in a cell four times as large, and by 0.2 with 60% more starts, which moved a mean of six sites by 0.1. Most hardly moved, and a few by 1 eV or more. Those starts moved HSE06's vertical levels by 0.4 eV, and formation energies in both HSE06 and r²SCAN by 0.2, apart from two sites in Si₃N₄. Where we compared them, HSE06's gaps of such cells lay from about 1.5 eV under measured ones (SiO₂ and AlN) to about 1 over (Nb₂O₅), so whether a level near an edge is in a real film's gap isn't settled.", "check_against_measurements": "In HSE06, eleven vertical levels in amorphous oxides were 0.9 eV from measured absorption, photoemission and detrapping energies (root mean square), which misses our bar of 0.6, though an absorption also has the attraction that these leave out. The error in a change was 1.2 eV, against 2.1 for predicting none. HSE06's thermodynamic levels in two silicate glasses failed against redox potentials in melts: under 80% of pairs were in order, and changes were worse than predicting none. A melt compensates each charge and these cells don't, and the errors follow the defect's charge, by about 1 eV for each unit.", "definitions": "A level is the Fermi level at which two relaxed charges are equal in energy, whatever barrier lies between them. A vertical level keeps the atoms of its first charge, and has no attraction between electron and hole. Each method's edges are its own highest filled and lowest empty levels of the same cell with nothing added. They can be tail states, and they and the film's own traps can lie on the miscoordinated atoms that a fast quench leaves. U is the level at which a charge gains an electron less that at which it loses one. It is given only at sites where every carrier is on or beside the defect, and the spin on the C changes in both steps with no bond between anions made or broken, so its mean needn't be the difference of the mean levels. A carrier counts as spread if under about half of it lies in a sphere of 15 atoms' volume. So small a cell can't hold a shallow, hydrogen-like state. A state with no unpaired electron is spin-restricted. Each method has its own state of each charge, which is the lowest that it found, except that one with a spread carrier has to be 0.7 eV lower to count, and one with a carrier trapped elsewhere 0.5 eV. Charges that weren't tried can be lower, as the film itself can trap further carriers. A bond is any contact within 0.45 Å of the covalent radii's sum that no third atom bridges at over 80°. Formation energies have the Fermi level at the method's own valence edge, and exchange atoms with graphite. They leave out what the glass itself gained, where undoing the defect shows a gain. If the C held all the change, its formal valence would be the charge. An atom's spin or share is that in its Voronoi cell.", "charges_tried": ["+4", "+3", "+2", "+1", "0", "−1", "−2", "−3", "−4"], "site": "5 of 6", "place_angstrom": [11.76, 7.85, 0.3], "the_host_cells_atoms_by_number_of_bonds_in_r2scan": {"O": {"1": 1, "2": 65, "3": 2}, "Te": {"3": 4, "4": 25, "5": 5}}, "structure_before_relaxing_made_from_the_r2scan_host": {"lattice_angstrom": [[12.574, 0.032, -0.291], [0.032, 11.665, -0.038], [-0.258, -0.028, 11.181]], "positions_angstrom": {"O1": [0.52, 10.68, 10.92], "O2": [9.91, 9.44, 11.04], "O3": [12.0, 6.35, 7.0], "O4": [8.89, 9.52, 8.34], "O5": [4.93, 3.18, 3.25], "O6": [6.46, -0.12, 7.55], "O7": [4.6, 9.56, 8.52], "O8": [0.68, 1.21, 1.85], "O9": [9.01, 0.64, 2.84], "O10": [11.09, 11.69, 1.12], "O11": [9.61, 11.72, 9.86], "O12": [6.36, 7.55, 6.19], "O13": [-0.22, 10.76, 5.29], "O14": [4.66, 12.08, 9.46], "O15": [1.42, 6.63, 9.07], "O16": [10.98, 7.54, 3.97], "O17": [11.36, 1.47, 5.53], "O18": [5.61, 6.87, 1.09], "O19": [7.03, 4.69, 2.58], "O20": [1.68, 0.6, 4.21], "O21": [7.21, 0.38, 4.92], "O22": [8.12, 9.42, 5.86], "O23": [4.59, 0.65, 3.87], "O24": [3.28, 0.11, 6.55], "O25": [2.53, 8.53, 4.22], "O26": [6.28, 4.88, 5.24], "O27": [0.02, 3.37, 7.54], "O28": [4.79, 9.3, 2.68], "O29": [5.61, 9.98, 0.07], "O30": [5.69, 5.47, 7.79], "O31": [7.09, 2.93, 7.93], "O32": [1.32, 0.84, 9.11], "O33": [3.72, 7.37, 7.41], "O34": [8.34, 7.42, 3.87], "O35": [7.58, 5.13, 9.59], "O36": [7.89, 8.66, 1.48], "O37": [6.65, 11.11, 2.4], "O38": [5.49, 1.29, 0.87], "O39": [0.52, 7.61, 2.52], "O40": [2.51, 8.98, 1.06], "O41": [3.1, 2.18, 10.62], "O42": [5.11, 4.01, 11.7], "O43": [0.84, 6.34, 4.96], "O44": [9.68, 4.63, 2.77], "O45": [0.65, 10.22, 2.67], "O46": [10.0, 9.7, 2.61], "O47": [5.34, 10.16, 5.55], "O48": [10.81, 9.16, 6.41], "O49": [1.93, 9.74, 8.71], "O50": [10.05, 4.81, 7.82], "O51": [2.04, 5.76, 11.63], "O52": [7.14, 1.06, 10.08], "O53": [2.51, 4.11, 2.59], "O54": [10.71, 2.78, 1.19], "O55": [10.77, 4.08, 5.16], "O56": [1.33, 8.16, 6.81], "O57": [4.98, 7.26, 4.18], "O58": [8.3, 6.22, 0.66], "O59": [10.3, 7.45, 8.75], "O60": [10.53, 5.27, -0.52], "O61": [3.19, 4.52, 9.29], "O62": [9.31, 2.81, 9.74], "O63": [8.18, 2.91, 4.42], "O64": [10.93, 11.56, 7.61], "O65": [2.87, 2.57, 7.71], "O66": [3.0, 2.61, 5.1], "O67": [12.52, 3.76, 3.04], "O68": [0.62, 3.38, 0.46], "Te69": [6.67, 8.85, 4.73], "Te70": [9.38, 10.82, 1.13], "Te71": [9.65, 7.74, 2.56], "Te72": [0.66, 9.06, 1.11], "Te73": [5.09, 2.16, 10.44], "Te74": [8.06, 4.77, 4.2], "Te75": [10.74, 3.15, 3.32], "Te76": [2.0, 1.42, 6.29], "Te77": [3.09, 9.16, 7.18], "Te78": [2.12, -0.57, 10.08], "Te79": [0.92, 4.69, 1.84], "Te80": [2.96, 6.22, 10.08], "Te81": [5.95, 10.69, 9.18], "Te82": [5.45, 0.39, 5.89], "Te83": [9.3, 8.22, 6.93], "Te84": [7.28, 1.23, 3.2], "Te85": [7.06, 7.59, 0.18], "Te86": [10.67, 11.23, 5.78], "Te87": [1.27, 6.26, 6.94], "Te88": [11.96, 1.75, 0.25], "Te89": [10.88, 2.98, 6.72], "Te90": [5.0, 6.13, 6.02], "Te91": [8.67, 4.44, 11.09], "Te92": [3.6, 7.85, 2.86], "Te93": [8.45, 1.45, 8.8], "Te94": [0.02, 11.86, 3.44], "Te95": [11.26, 5.83, 8.82], "Te96": [3.37, 2.03, 3.28], "Te97": [0.31, 8.09, 4.4], "Te98": [7.46, 4.74, 7.73], "Te99": [5.14, 4.82, 2.17], "Te100": [10.5, 10.14, 9.27], "Te101": [1.91, 2.93, 9.31], "Te102": [4.96, 10.93, 1.55], "C103": [11.76, 7.85, 0.3]}}, "gap_in_hse06_ev": 3.88, "gap_in_r2scan_ev": 3.06, "levels": [{"charges": "+4/+3", "above_valence_edge_in_hse06_ev": 2.16, "below_conduction_edge_in_hse06_ev": 1.72, "above_valence_edge_in_r2scan_ev": 1.65, "notes_on_hse06": ["Here a carrier lies mainly on the film's atoms beyond the defect's first neighbours at charge +3, in a trap that the film has anyway or that the defect made."]}, {"charges": "+3/+2", "above_valence_edge_in_hse06_ev": 1.46, "below_conduction_edge_in_hse06_ev": 2.42, "above_valence_edge_in_r2scan_ev": 0.97, "notes_on_hse06": ["Here a carrier lies mainly on the film's atoms beyond the defect's first neighbours at charge +3 and +2, in a trap that the film has anyway or that the defect made."]}, {"charges": "+2/+1", "above_valence_edge_in_hse06_ev": 3.25, "below_conduction_edge_in_hse06_ev": 0.63, "above_valence_edge_in_r2scan_ev": 2.63, "notes_on_hse06": ["Here a carrier lies mainly on the film's atoms beyond the defect's first neighbours at charge +2, in a trap that the film has anyway or that the defect made."]}, {"charges": "+1/0", "above_valence_edge_in_hse06_ev": 2.14, "below_conduction_edge_in_hse06_ev": 1.74, "above_valence_edge_in_r2scan_ev": 1.41, "notes_on_hse06": ["Here neither charge is the lowest anywhere in the gap.", "Here the spin changes on the atoms beside the C, and hardly on the C itself."]}, {"charges": "0/−1", "above_valence_edge_in_hse06_ev": 3.01, "below_conduction_edge_in_hse06_ev": 0.87, "above_valence_edge_in_r2scan_ev": 2.62, "notes_on_hse06": ["Here neither charge is the lowest anywhere in the gap.", "Here the spin changes on the atoms beside the C, and hardly on the C itself."]}, {"charges": "−1/−2", "above_valence_edge_in_hse06_ev": 2.1, "below_conduction_edge_in_hse06_ev": 1.78, "above_valence_edge_in_r2scan_ev": 1.65, "notes_on_hse06": ["Here neither charge is the lowest anywhere in the gap.", "Here the spin changes on the atoms beside the C, and hardly on the C itself."]}, {"charges": "−2/−3", "above_valence_edge_in_hse06_ev": 2.46, "below_conduction_edge_in_hse06_ev": 1.42, "above_valence_edge_in_r2scan_ev": 1.94, "notes_on_hse06": ["Here neither charge is the lowest anywhere in the gap.", "Here a carrier lies mainly on the film's atoms beyond the defect's first neighbours at charge −3, in a trap that the film has anyway or that the defect made."]}, {"charges": "−3/−4", "above_valence_edge_in_hse06_ev": 2.3, "below_conduction_edge_in_hse06_ev": 1.57, "above_valence_edge_in_r2scan_ev": 1.85, "notes_on_hse06": ["Here a carrier lies mainly on the film's atoms beyond the defect's first neighbours at charge −3 and −4, in a trap that the film has anyway or that the defect made."]}, {"charges": "+4/+2", "above_valence_edge_in_hse06_ev": 1.81, "below_conduction_edge_in_hse06_ev": 2.07, "above_valence_edge_in_r2scan_ev": 1.31, "notes_on_hse06": ["Here a carrier lies mainly on the film's atoms beyond the defect's first neighbours at charge +2, in a trap that the film has anyway or that the defect made."]}, {"charges": "+2/0", "above_valence_edge_in_hse06_ev": 2.7, "below_conduction_edge_in_hse06_ev": 1.18, "above_valence_edge_in_r2scan_ev": 2.02, "notes_on_hse06": ["Here a carrier lies mainly on the film's atoms beyond the defect's first neighbours at charge +2, in a trap that the film has anyway or that the defect made."]}, {"charges": "0/−2", "above_valence_edge_in_hse06_ev": 2.55, "below_conduction_edge_in_hse06_ev": 1.33, "above_valence_edge_in_r2scan_ev": 2.13, "notes_on_hse06": ["Here neither charge is the lowest anywhere in the gap."]}, {"charges": "−2/−4", "above_valence_edge_in_hse06_ev": 2.38, "below_conduction_edge_in_hse06_ev": 1.5, "above_valence_edge_in_r2scan_ev": 1.89, "notes_on_hse06": ["Here a carrier lies mainly on the film's atoms beyond the defect's first neighbours at charge −4, in a trap that the film has anyway or that the defect made."]}, {"charges": "+2/−4", "above_valence_edge_in_hse06_ev": 2.54, "below_conduction_edge_in_hse06_ev": 1.33, "above_valence_edge_in_r2scan_ev": 2.02, "notes_on_hse06": ["Here a carrier lies mainly on the film's atoms beyond the defect's first neighbours at charge +2 and −4, in a trap that the film has anyway or that the defect made."]}], "vertical_levels": [{"from_charge": "+1", "to_charge": "+2", "above_valence_edge_in_hse06_ev": 1.42, "below_conduction_edge_in_hse06_ev": 2.45}, {"from_charge": "−1", "to_charge": "−2", "above_valence_edge_in_hse06_ev": 3.16, "below_conduction_edge_in_hse06_ev": 0.71}, {"from_charge": "−2", "to_charge": "−1", "above_valence_edge_in_hse06_ev": 1.43, "below_conduction_edge_in_hse06_ev": 2.45}], "states_in_hse06": [{"charge": "+4", "unpaired_electrons": 0, "lowest_of_the_charges_tried_at_fermi_levels": "below 1.81 eV", "formation_energy_in_r2scan_ev": -5.56, "correction_included_in_hse06_ev": 0.88, "bonds_of_the_added_C": "O at 1.22, O at 1.28, O at 1.37 Å", "unpaired_electrons_tried_in_either_method": [0], "starts": {"HSE06": 1, "r²SCAN": 9}, "largest_force_ev_per_angstrom": 0.03, "relaxed_positions_of_atoms_that_moved_over_0.15_angstrom": {"O2": [9.86, 7.97, 11.02], "O3": [12.11, 6.21, 7.08], "O4": [8.98, 9.12, 8.11], "O7": [4.78, 9.51, 8.51], "O9": [8.88, 0.81, 2.73], "O10": [10.92, 11.76, 1.01], "O11": [9.39, 11.32, 9.66], "O13": [-0.12, 10.87, 5.29], "O14": [4.84, 11.97, 9.53], "O15": [1.51, 6.36, 9.01], "O16": [10.33, 8.07, 4.46], "O18": [5.38, 7.19, 1.26], "O19": [6.87, 4.6, 2.65], "O22": [8.19, 9.36, 5.61], "O24": [3.15, -0.02, 6.42], "O26": [6.34, 4.83, 5.39], "O27": [-0.48, 3.46, 7.64], "O28": [4.66, 9.43, 2.79], "O29": [5.81, 9.83, 0.24], "O30": [5.74, 5.55, 7.98], "O31": [7.41, 3.24, 8.41], "O32": [1.42, 0.69, 9.11], "O34": [7.92, 7.31, 3.88], "O35": [7.79, 5.61, 9.84], "O36": [7.83, 8.82, 1.72], "O41": [3.22, 2.01, 10.57], "O44": [9.66, 4.74, 2.47], "O46": [9.89, 9.88, 2.65], "O48": [10.93, 9.33, 6.59], "O49": [2.11, 9.59, 8.82], "O51": [2.21, 5.62, 11.55], "O52": [7.27, 1.14, 10.2], "O53": [2.53, 4.01, 2.46], "O54": [10.74, 2.88, 1.07], "O55": [10.71, 4.19, 4.98], "O58": [8.04, 6.4, 1.1], "O59": [10.96, 7.01, 9.37], "O60": [10.5, 5.76, -0.15], "O61": [3.31, 4.31, 9.23], "O62": [9.83, 2.47, 9.82], "O65": [2.87, 2.42, 7.61], "O67": [12.51, 3.9, 2.89], "Te69": [6.52, 8.73, 4.64], "Te70": [9.19, 11.11, 1.36], "Te71": [9.38, 7.91, 2.76], "Te73": [5.25, 2.06, 10.43], "Te74": [7.87, 4.76, 4.25], "Te75": [10.75, 3.29, 3.07], "Te77": [3.22, 9.16, 7.27], "Te79": [1.0, 4.71, 1.68], "Te80": [3.09, 6.02, 9.99], "Te81": [6.14, 10.67, 9.06], "Te83": [9.46, 8.15, 6.28], "Te84": [7.09, 1.37, 3.27], "Te85": [6.81, 7.96, 0.38], "Te86": [10.75, 11.24, 5.63], "Te88": [11.89, 1.81, 0.07], "Te89": [10.51, 3.02, 6.43], "Te90": [5.07, 6.12, 6.26], "Te91": [8.56, 4.87, 11.55], "Te93": [8.6, 1.46, 8.9], "Te94": [0.01, 11.9, 3.26], "Te95": [11.64, 5.13, 8.59], "Te97": [0.62, 8.21, 4.42], "Te98": [7.64, 5.03, 8.05], "Te99": [4.96, 4.71, 2.19], "Te100": [10.47, 10.08, 8.72], "Te101": [2.06, 2.74, 9.28], "C103": [10.57, 7.01, -0.71]}}, {"charge": "+3", "unpaired_electrons": 1, "carriers": "some trapped elsewhere in the film", "formation_energy_in_r2scan_ev": -3.91, "correction_included_in_hse06_ev": 0.48, "bonds_of_the_added_C": "O at 1.23, O at 1.28, O at 1.34 Å", "atoms_with_most_spin": [{"atom": "Te91", "spin": 0.68, "from_the_added_atom_angstrom": 3.8, "bonds": "O at 1.95, O at 1.98, O at 2.23 Å"}], "unpaired_electrons_tried_in_either_method": [1], "starts": {"HSE06": 2, "r²SCAN": 16}, "largest_force_ev_per_angstrom": 0.037, "relaxed_positions_of_atoms_that_moved_over_0.15_angstrom": {"O2": [10.08, 8.72, 10.61], "O4": [9.04, 9.43, 8.0], "O7": [4.71, 9.5, 8.61], "O9": [8.89, 0.72, 2.75], "O11": [9.53, 11.49, 9.8], "O13": [-0.09, 10.96, 5.28], "O16": [10.34, 7.86, 4.45], "O17": [11.43, 1.63, 5.62], "O22": [8.23, 9.36, 5.5], "O23": [4.72, 0.71, 3.81], "O27": [-0.37, 3.58, 7.82], "O31": [7.05, 2.88, 8.08], "O33": [3.6, 7.36, 7.61], "O34": [7.89, 7.31, 3.72], "O39": [0.5, 7.66, 2.67], "O40": [2.46, 8.94, 1.21], "O43": [0.95, 6.44, 4.99], "O46": [9.83, 9.78, 2.73], "O48": [11.0, 9.42, 6.38], "O50": [9.96, 4.96, 7.82], "O59": [10.71, 7.31, 9.03], "O60": [11.15, 6.74, -0.01], "O64": [10.84, 11.71, 7.54], "Te69": [6.55, 8.76, 4.61], "Te70": [9.27, 11.03, 1.39], "Te71": [9.43, 7.82, 2.73], "Te77": [3.22, 9.2, 7.35], "Te83": [9.53, 8.24, 6.29], "Te84": [7.07, 1.28, 3.27], "Te86": [10.77, 11.36, 5.68], "Te87": [1.45, 6.35, 6.97], "Te89": [10.64, 3.07, 6.65], "Te95": [11.54, 5.48, 8.63], "Te97": [0.61, 8.23, 4.51], "Te100": [10.52, 10.18, 8.84], "C103": [10.81, 7.59, -0.84]}}, {"charge": "+2", "unpaired_electrons": 0, "carriers": "some trapped elsewhere in the film", "lowest_of_the_charges_tried_at_fermi_levels": "above 1.81 eV and below 2.54 eV", "formation_energy_in_r2scan_ev": -2.94, "correction_included_in_hse06_ev": 0.27, "bonds_of_the_added_C": "O at 1.24, O at 1.28, O at 1.33 Å", "trapped_pairs": [{"what": "a pair of electrons", "mainly_on": [{"atom": "Te91", "share": 0.52, "from_the_added_atom_angstrom": 3.7, "bonds": "O at 2.00, O at 2.08, O at 2.20 Å"}]}], "unpaired_electrons_tried_in_either_method": [0, 2], "starts": {"HSE06": 1, "r²SCAN": 25}, "largest_force_ev_per_angstrom": 0.02, "relaxed_positions_of_atoms_that_moved_over_0.15_angstrom": {"O2": [10.05, 8.75, 10.68], "O3": [11.87, 6.41, 7.29], "O4": [9.01, 9.44, 7.97], "O11": [9.54, 11.46, 9.79], "O13": [-0.08, 10.96, 5.31], "O15": [1.26, 6.52, 9.22], "O16": [10.36, 7.86, 4.46], "O17": [11.46, 1.6, 5.62], "O18": [5.81, 6.75, 0.98], "O20": [1.79, 0.73, 4.2], "O22": [8.2, 9.35, 5.46], "O23": [4.76, 0.76, 3.79], "O25": [2.38, 8.42, 4.24], "O26": [6.12, 4.94, 5.02], "O27": [-0.45, 3.55, 7.9], "O28": [4.56, 9.34, 2.61], "O33": [3.49, 7.3, 7.77], "O34": [7.94, 7.26, 3.7], "O39": [0.18, 7.71, 2.76], "O40": [2.22, 8.74, 1.21], "O43": [0.6, 6.42, 5.14], "O45": [0.75, 10.31, 2.81], "O46": [9.87, 9.75, 2.72], "O48": [10.98, 9.41, 6.38], "O50": [9.82, 4.86, 7.76], "O51": [2.15, 5.54, 11.65], "O57": [4.84, 7.38, 4.18], "O58": [8.62, 6.27, 0.47], "O59": [10.23, 7.09, 9.24], "O60": [11.68, 7.06, -0.08], "O62": [9.41, 2.65, 9.63], "O66": [3.18, 2.62, 5.11], "Te69": [6.49, 8.76, 4.57], "Te70": [9.3, 11.01, 1.39], "Te71": [9.46, 7.78, 2.7], "Te72": [0.4, 9.11, 1.31], "Te77": [3.13, 9.1, 7.41], "Te83": [9.49, 8.24, 6.27], "Te84": [7.08, 1.27, 3.26], "Te85": [7.25, 7.5, 0.1], "Te86": [10.79, 11.37, 5.68], "Te87": [1.15, 6.32, 7.12], "Te89": [10.62, 3.03, 6.67], "Te91": [8.86, 4.37, 10.89], "Te94": [0.15, 11.98, 3.45], "Te95": [11.24, 5.38, 8.87], "Te97": [0.44, 8.21, 4.6], "Te99": [5.23, 4.88, 2.05], "Te100": [10.51, 10.17, 8.82], "C103": [10.84, 7.65, -0.77]}}, {"charge": "+1", "unpaired_electrons": 1, "carriers": "on or beside the defect", "formation_energy_in_r2scan_ev": -0.31, "correction_included_in_hse06_ev": 0.09, "bonds_of_the_added_C": "O at 1.24, O at 1.29, O at 1.32 Å", "shortest_new_or_shortened_unbridged_contacts_between_the_films_cations": ["Te91–Te95 at 3.14 Å"], "atoms_with_most_spin": [{"atom": "Te95", "spin": 0.55, "from_the_added_atom_angstrom": 3.0, "bonds": "O at 1.91, O at 2.08, O at 2.33, Te at 3.14 Å"}, {"atom": "O59", "spin": 0.15, "from_the_added_atom_angstrom": 1.3, "bonds": "C at 1.29, Te at 2.33 Å"}], "other_minima": [{"uncorrected_energy_over_this_in_hse06_ev": -0.44, "unpaired_electrons": 1, "carriers": "some trapped elsewhere in the film"}, {"uncorrected_energy_over_this_in_hse06_ev": 1.1, "unpaired_electrons": 1, "carriers": "some trapped elsewhere in the film"}], "unpaired_electrons_tried_in_either_method": [1], "starts": {"HSE06": 3, "r²SCAN": 27}, "largest_force_ev_per_angstrom": 0.028, "relaxed_positions_of_atoms_that_moved_over_0.15_angstrom": {"O2": [9.84, 9.11, 10.72], "O3": [11.84, 6.32, 7.37], "O4": [8.95, 9.63, 7.92], "O13": [-0.16, 10.91, 5.26], "O15": [1.26, 6.54, 9.27], "O16": [10.27, 7.81, 4.52], "O22": [8.16, 9.33, 5.44], "O25": [2.34, 8.43, 4.26], "O26": [6.06, 4.96, 4.98], "O27": [0.38, 3.42, 7.15], "O28": [4.53, 9.36, 2.6], "O31": [7.53, 3.05, 7.66], "O33": [3.57, 7.3, 7.84], "O34": [7.89, 7.11, 3.73], "O39": [0.17, 7.71, 2.79], "O40": [2.2, 8.74, 1.22], "O43": [0.56, 6.39, 5.16], "O45": [0.74, 10.33, 2.81], "O48": [10.96, 9.38, 6.39], "O49": [1.99, 9.68, 8.87], "O50": [9.77, 4.96, 7.94], "O51": [2.13, 5.54, 11.68], "O52": [7.14, 1.19, 9.95], "O57": [4.78, 7.44, 4.22], "O58": [8.47, 6.28, 0.56], "O59": [10.01, 7.43, 9.33], "O60": [11.17, 7.3, 0.18], "O62": [9.45, 2.74, 9.73], "O63": [8.12, 2.84, 4.25], "O64": [10.95, 11.71, 7.52], "O65": [3.0, 2.44, 7.77], "Te69": [6.41, 8.73, 4.57], "Te70": [9.32, 10.92, 1.37], "Te71": [9.43, 7.7, 2.76], "Te72": [0.39, 9.12, 1.34], "Te77": [3.14, 9.06, 7.42], "Te83": [9.43, 8.27, 6.32], "Te87": [1.08, 6.25, 7.17], "Te89": [11.17, 3.04, 6.69], "Te91": [8.83, 4.43, 10.96], "Te95": [11.18, 5.42, 9.13], "Te97": [0.43, 8.18, 4.64], "Te98": [7.71, 4.89, 7.71], "Te100": [10.45, 10.24, 8.87], "C103": [10.52, 7.91, -0.68]}}, {"charge": "0", "unpaired_electrons": 0, "carriers": "on or beside the defect", "formation_energy_in_r2scan_ev": 1.11, "bonds_of_the_added_C": "O at 1.21, O at 1.23, Te at 2.19 Å", "shortest_new_or_shortened_unbridged_contacts_between_the_films_cations": ["Te91–Te95 at 2.95 Å"], "other_minima": [{"uncorrected_energy_over_this_in_hse06_ev": -0.34, "unpaired_electrons": 0, "carriers": "some trapped elsewhere in the film"}], "unpaired_electrons_tried_in_either_method": [0, 2], "starts": {"HSE06": 2, "r²SCAN": 42}, "largest_force_ev_per_angstrom": 0.04, "relaxed_positions_of_atoms_that_moved_over_0.15_angstrom": {"O1": [0.48, 10.54, 11.03], "O3": [11.98, 5.72, 7.33], "O4": [9.0, 9.31, 8.27], "O11": [9.32, 11.72, 9.78], "O13": [-0.19, 11.02, 5.38], "O15": [1.4, 6.27, 9.21], "O16": [10.41, 8.0, 4.54], "O17": [11.34, 1.72, 5.42], "O18": [5.8, 6.79, 1.06], "O20": [1.65, 0.79, 4.23], "O22": [8.16, 9.39, 5.67], "O24": [3.36, -0.02, 6.42], "O25": [2.31, 8.33, 4.3], "O26": [6.16, 5.0, 5.01], "O27": [0.67, 3.38, 6.78], "O28": [4.46, 9.41, 2.64], "O31": [7.47, 3.11, 7.6], "O32": [1.36, 0.68, 9.23], "O33": [3.66, 7.28, 7.69], "O34": [8.02, 7.26, 3.8], "O35": [7.42, 4.96, 9.61], "O38": [5.65, 1.27, 0.81], "O39": [0.01, 7.71, 2.89], "O40": [2.1, 8.67, 1.34], "O43": [0.49, 6.35, 5.19], "O45": [0.7, 10.31, 2.92], "O48": [10.91, 9.54, 6.53], "O49": [1.97, 9.53, 8.96], "O50": [9.64, 5.31, 8.06], "O51": [2.34, 5.48, 11.7], "O52": [7.06, 1.31, 9.91], "O53": [2.54, 4.08, 2.74], "O55": [10.84, 4.27, 4.99], "O56": [1.22, 7.97, 7.02], "O57": [4.83, 7.49, 4.24], "O58": [8.63, 6.35, 0.43], "O59": [11.28, 7.93, 9.16], "O60": [12.25, 7.05, -0.07], "O61": [3.26, 4.32, 9.26], "O64": [10.88, 11.96, 7.59], "O65": [3.05, 2.27, 7.81], "O66": [3.13, 2.56, 5.18], "Te69": [6.48, 8.79, 4.64], "Te71": [9.53, 7.8, 2.8], "Te72": [0.29, 9.09, 1.43], "Te75": [10.73, 3.26, 3.21], "Te77": [3.05, 9.01, 7.42], "Te78": [2.07, -0.71, 10.27], "Te80": [3.05, 6.0, 10.07], "Te83": [9.49, 8.34, 6.46], "Te86": [10.67, 11.47, 5.83], "Te87": [1.19, 6.05, 7.12], "Te89": [11.4, 3.29, 6.49], "Te95": [11.07, 5.04, 9.25], "Te97": [0.35, 8.16, 4.73], "Te98": [7.61, 4.94, 7.7], "Te101": [2.02, 2.74, 9.32], "C103": [11.77, 7.09, -1.2]}}, {"charge": "−1", "unpaired_electrons": 1, "carriers": "on or beside the defect", "formation_energy_in_r2scan_ev": 3.73, "correction_included_in_hse06_ev": 0.04, "bonds_of_the_added_C": "O at 1.23, O at 1.26, Te at 2.16 Å", "atoms_with_most_spin": [{"atom": "Te72", "spin": 0.65, "from_the_added_atom_angstrom": 2.2, "bonds": "C at 2.16 Å"}, {"atom": "O2", "spin": 0.13, "from_the_added_atom_angstrom": 4.1, "bonds": "Te at 1.99, Te at 2.03 Å"}], "other_minima": [{"uncorrected_energy_over_this_in_hse06_ev": -0.33, "unpaired_electrons": 1, "carriers": "some trapped elsewhere in the film"}, {"uncorrected_energy_over_this_in_hse06_ev": 0.26, "unpaired_electrons": 1}], "unpaired_electrons_tried_in_either_method": [1, 3], "starts": {"HSE06": 3, "r²SCAN": 44}, "largest_force_ev_per_angstrom": 0.034, "relaxed_positions_of_atoms_that_moved_over_0.15_angstrom": {"O1": [-0.09, 10.96, 10.48], "O2": [9.96, 9.59, 11.14], "O3": [11.83, 6.18, 6.84], "O4": [8.79, 9.46, 8.62], "O6": [6.2, 0.04, 7.66], "O9": [8.9, 0.77, 2.76], "O10": [11.02, 11.9, 1.19], "O12": [6.16, 7.75, 6.14], "O13": [-0.06, 10.43, 5.53], "O14": [4.48, 11.9, 9.66], "O15": [1.16, 6.53, 8.91], "O16": [11.26, 8.18, 4.08], "O17": [11.48, 1.23, 5.53], "O18": [5.86, 6.7, 0.95], "O20": [1.73, 0.77, 4.21], "O22": [7.92, 9.71, 6.23], "O25": [3.17, 7.95, 4.65], "O26": [6.41, 4.81, 5.45], "O27": [0.07, 3.22, 7.47], "O28": [4.83, 9.18, 2.77], "O30": [5.75, 5.62, 7.78], "O32": [1.38, 0.96, 9.02], "O33": [3.29, 7.4, 7.61], "O34": [8.57, 7.94, 4.34], "O36": [7.95, 8.6, 1.68], "O38": [5.31, 1.19, 0.94], "O39": [1.64, 7.76, 2.32], "O40": [2.24, 8.76, 0.42], "O41": [3.09, 2.33, 10.61], "O42": [5.44, 3.76, 11.66], "O43": [0.69, 6.47, 4.82], "O44": [9.69, 4.51, 2.88], "O45": [0.91, 10.26, 2.64], "O46": [9.94, 9.93, 2.67], "O47": [5.27, 10.33, 5.6], "O48": [10.62, 9.04, 6.64], "O49": [1.77, 9.82, 8.64], "O50": [10.07, 4.45, 7.79], "O51": [1.98, 5.59, 11.44], "O52": [7.07, 0.8, 10.09], "O55": [10.78, 3.84, 5.18], "O56": [0.97, 8.18, 6.59], "O57": [5.37, 6.63, 3.92], "O58": [8.63, 6.29, 0.66], "O59": [10.01, 7.12, 8.64], "O60": [10.56, 5.03, -0.65], "O61": [3.17, 4.64, 9.13], "O62": [9.11, 2.68, 9.9], "Te69": [6.75, 9.16, 4.9], "Te70": [9.38, 10.97, 1.14], "Te71": [9.71, 8.02, 2.86], "Te72": [-0.59, 7.7, 0.57], "Te78": [1.66, -0.56, 10.09], "Te80": [2.75, 6.32, 9.89], "Te82": [5.36, 0.54, 5.93], "Te83": [9.04, 8.24, 7.17], "Te85": [7.32, 7.59, 0.25], "Te86": [10.81, 11.01, 5.8], "Te87": [1.08, 6.24, 6.76], "Te89": [10.94, 2.74, 6.72], "Te90": [5.11, 6.13, 5.9], "Te92": [3.89, 7.56, 3.01], "Te94": [0.19, 11.75, 3.29], "Te95": [11.18, 5.65, 8.69], "Te97": [0.56, 8.39, 4.6], "Te99": [5.25, 4.76, 1.99], "C103": [13.99, 8.25, 0.87]}}, {"charge": "−2", "unpaired_electrons": 0, "carriers": "on or beside the defect", "formation_energy_in_r2scan_ev": 5.37, "correction_included_in_hse06_ev": 0.17, "bonds_of_the_added_C": "O at 1.22, O at 1.35, Te at 2.07 Å", "other_minima": [{"uncorrected_energy_over_this_in_hse06_ev": -0.41, "unpaired_electrons": 0, "carriers": "some trapped elsewhere in the film"}], "unpaired_electrons_tried_in_either_method": [0, 2], "starts": {"HSE06": 2, "r²SCAN": 38}, "largest_force_ev_per_angstrom": 0.026, "relaxed_positions_of_atoms_that_moved_over_0.15_angstrom": {"O1": [-0.01, 11.0, 10.55], "O2": [9.61, 9.64, 11.08], "O3": [11.96, 6.31, 6.84], "O4": [8.86, 9.48, 8.48], "O6": [6.22, -0.04, 7.63], "O7": [4.56, 9.44, 8.6], "O9": [8.94, 0.89, 2.8], "O10": [10.99, 11.86, 1.13], "O12": [6.24, 7.74, 6.11], "O13": [-0.14, 10.68, 5.43], "O14": [4.53, 11.91, 9.63], "O15": [1.37, 6.27, 8.96], "O16": [11.4, 8.18, 3.67], "O18": [5.74, 6.71, 0.88], "O22": [8.01, 9.69, 6.11], "O25": [3.18, 8.13, 4.57], "O26": [6.4, 4.88, 5.39], "O28": [4.95, 9.23, 2.73], "O30": [5.73, 5.61, 7.73], "O32": [1.45, 0.92, 8.98], "O33": [3.56, 7.32, 7.57], "O34": [8.69, 7.88, 4.19], "O36": [7.81, 8.56, 1.65], "O39": [1.37, 7.69, 2.53], "O40": [2.29, 8.75, 0.82], "O42": [5.39, 3.79, 11.65], "O43": [0.79, 6.55, 4.83], "O45": [0.69, 10.17, 2.82], "O46": [9.78, 9.99, 2.61], "O47": [5.35, 10.32, 5.51], "O50": [10.06, 4.67, 7.67], "O51": [2.25, 5.51, 11.56], "O57": [5.36, 6.74, 3.86], "O58": [8.52, 6.27, 0.58], "O59": [10.16, 7.26, 8.59], "O60": [10.53, 5.11, -0.73], "O61": [3.37, 4.46, 9.26], "O67": [12.51, 3.91, 2.99], "Te69": [6.8, 9.14, 4.83], "Te70": [9.27, 11.1, 1.11], "Te71": [9.7, 8.06, 2.63], "Te72": [-0.46, 7.64, 0.37], "Te77": [3.03, 9.09, 7.31], "Te78": [1.72, -0.56, 10.13], "Te80": [2.94, 6.16, 9.94], "Te82": [5.37, 0.52, 5.92], "Te83": [9.2, 8.25, 7.05], "Te85": [7.22, 7.59, 0.19], "Te87": [1.21, 6.29, 6.72], "Te90": [5.1, 6.18, 5.91], "Te92": [3.94, 7.67, 2.96], "Te95": [11.27, 5.73, 8.64], "Te97": [0.65, 8.44, 4.28], "Te99": [5.2, 4.77, 1.98], "C103": [13.88, 8.22, 0.99]}}, {"charge": "−3", "unpaired_electrons": 1, "carriers": "some trapped elsewhere in the film", "formation_energy_in_r2scan_ev": 7.31, "correction_included_in_hse06_ev": 0.36, "bonds_of_the_added_C": "O at 1.26, O at 1.27, O at 1.31 Å", "shortest_new_or_shortened_unbridged_contacts_between_the_films_cations": ["Te72–Te78 at 2.75 Å", "Te72–Te80 at 2.94 Å"], "atoms_with_most_spin": [{"atom": "Te94", "spin": 0.5, "from_the_added_atom_angstrom": 3.3, "bonds": "O at 1.86, O at 1.95, O at 2.46 Å"}], "trapped_pairs": [{"what": "a pair of electrons", "mainly_on": [{"atom": "Te72", "share": 0.46, "from_the_added_atom_angstrom": 3.2, "bonds": "Te at 2.75, Te at 2.94 Å"}, {"atom": "Te80", "share": 0.11, "from_the_added_atom_angstrom": 4.7, "bonds": "O at 1.91, O at 2.03, O at 2.07, O at 2.21, Te at 2.94 Å"}]}, {"what": "a pair of electrons", "mainly_on": [{"atom": "Te72", "share": 0.52, "from_the_added_atom_angstrom": 3.2, "bonds": "Te at 2.75, Te at 2.94 Å"}]}], "other_minima": [{"uncorrected_energy_over_this_in_hse06_ev": 0.3, "unpaired_electrons": 1}, {"uncorrected_energy_over_this_in_hse06_ev": 0.86, "unpaired_electrons": 1}], "unpaired_electrons_tried_in_either_method": [1], "starts": {"HSE06": 3, "r²SCAN": 36}, "largest_force_ev_per_angstrom": 0.044, "relaxed_positions_of_atoms_that_moved_over_0.15_angstrom": {"O1": [-0.51, 11.31, 10.22], "O2": [9.92, 9.71, 11.21], "O3": [11.72, 6.01, 6.67], "O4": [8.54, 9.26, 8.7], "O5": [4.84, 3.36, 3.32], "O6": [6.34, 0.09, 7.65], "O7": [5.22, 9.32, 8.2], "O8": [0.59, 1.15, 1.56], "O9": [8.81, 0.99, 2.63], "O10": [10.86, 12.08, 1.12], "O11": [9.39, 11.75, 9.81], "O12": [6.06, 7.76, 5.74], "O13": [-0.07, 10.17, 5.95], "O14": [4.47, 11.78, 9.6], "O15": [1.5, 5.7, 8.3], "O16": [11.17, 8.71, 4.03], "O17": [11.43, 0.96, 5.38], "O18": [5.87, 6.74, 0.85], "O20": [1.77, 0.47, 3.92], "O22": [7.94, 9.63, 6.14], "O23": [4.52, 0.78, 3.97], "O24": [3.5, 0.06, 6.72], "O25": [3.07, 7.86, 4.49], "O26": [6.44, 4.82, 5.35], "O27": [0.05, 2.7, 7.54], "O28": [5.05, 9.01, 2.82], "O29": [5.69, 9.85, 0.2], "O30": [5.83, 5.74, 7.64], "O31": [6.94, 3.04, 8.01], "O32": [1.22, -0.04, 8.3], "O33": [3.57, 7.26, 7.67], "O34": [8.61, 7.85, 4.07], "O38": [5.24, 1.06, 0.9], "O39": [0.93, 7.94, 2.28], "O40": [2.65, 9.28, 1.93], "O41": [2.95, 2.39, 10.87], "O42": [5.56, 3.53, 11.74], "O43": [0.22, 6.64, 4.56], "O44": [9.77, 4.62, 2.89], "O45": [0.61, 10.05, 1.63], "O46": [9.71, 10.17, 2.64], "O47": [5.34, 10.38, 5.5], "O48": [10.47, 8.87, 6.72], "O49": [2.77, 9.5, 9.0], "O50": [10.11, 4.25, 7.78], "O51": [1.81, 5.23, 10.88], "O52": [6.98, 1.09, 10.09], "O53": [2.43, 4.53, 2.4], "O54": [10.72, 3.02, 1.14], "O55": [11.09, 3.68, 5.13], "O56": [1.07, 7.88, 6.51], "O57": [5.12, 6.35, 3.69], "O58": [8.66, 6.4, 0.58], "O59": [9.91, 6.94, 8.53], "O60": [10.61, 5.12, -0.71], "O61": [3.56, 4.56, 9.25], "O62": [9.1, 2.77, 9.91], "O64": [10.56, 11.41, 7.53], "O65": [2.82, 2.31, 8.11], "O66": [2.93, 2.61, 5.31], "O67": [12.55, 3.91, 2.88], "Te69": [6.79, 9.28, 4.72], "Te70": [9.22, 11.12, 1.04], "Te71": [9.76, 8.23, 2.67], "Te72": [0.66, 8.13, -1.07], "Te73": [4.88, 2.03, 10.51], "Te75": [10.88, 3.08, 3.19], "Te76": [1.93, 1.18, 6.9], "Te77": [3.51, 9.1, 7.35], "Te78": [1.31, -0.99, 9.97], "Te79": [0.83, 4.86, 1.61], "Te80": [2.75, 6.44, 9.55], "Te82": [5.33, 0.59, 5.98], "Te83": [8.85, 8.14, 7.25], "Te84": [7.1, 1.35, 3.24], "Te85": [7.28, 7.67, 0.16], "Te86": [10.7, 10.71, 5.79], "Te87": [0.88, 5.98, 6.28], "Te88": [11.79, 1.87, 0.09], "Te89": [10.95, 2.44, 6.56], "Te90": [5.07, 6.09, 5.66], "Te92": [3.72, 7.63, 2.79], "Te93": [8.26, 1.53, 8.81], "Te94": [0.11, 11.9, 3.16], "Te95": [11.16, 5.55, 8.57], "Te96": [3.23, 2.12, 3.55], "Te97": [0.48, 8.56, 4.7], "Te99": [5.21, 4.69, 1.97], "Te101": [2.01, 3.5, 9.61], "Te102": [4.97, 10.76, 1.64], "C103": [13.92, 9.11, 1.63]}}, {"charge": "−4", "unpaired_electrons": 0, "carriers": "some trapped elsewhere in the film", "lowest_of_the_charges_tried_at_fermi_levels": "above 2.54 eV", "formation_energy_in_r2scan_ev": 9.16, "correction_included_in_hse06_ev": 0.56, "bonds_of_the_added_C": "O at 1.23, O at 1.28, O at 1.33 Å", "shortest_new_or_shortened_unbridged_contacts_between_the_films_cations": ["Te72–Te78 at 2.74 Å", "Te72–Te80 at 2.93 Å", "Te75–Te94 at 3.05 Å"], "trapped_pairs": [{"what": "a pair of electrons", "mainly_on": [{"atom": "Te72", "share": 0.47, "from_the_added_atom_angstrom": 3.3, "bonds": "Te at 2.74, Te at 2.93 Å"}]}, {"what": "a pair of electrons", "mainly_on": [{"atom": "Te72", "share": 0.5, "from_the_added_atom_angstrom": 3.3, "bonds": "Te at 2.74, Te at 2.93 Å"}]}, {"what": "a pair of electrons", "mainly_on": [{"atom": "Te94", "share": 0.37, "from_the_added_atom_angstrom": 3.7, "bonds": "O at 1.91, O at 2.00, Te at 3.05 Å"}, {"atom": "Te75", "share": 0.13, "from_the_added_atom_angstrom": 6.6, "bonds": "O at 1.91, O at 2.03, O at 2.05, O at 2.08, Te at 3.05 Å"}]}], "unpaired_electrons_tried_in_either_method": [0], "starts": {"HSE06": 1, "r²SCAN": 39}, "largest_force_ev_per_angstrom": 0.044, "relaxed_positions_of_atoms_that_moved_over_0.15_angstrom": {"O1": [-0.53, 11.26, 10.18], "O2": [9.91, 9.69, 11.2], "O3": [11.74, 5.96, 6.62], "O4": [8.54, 9.17, 8.69], "O5": [4.92, 3.37, 3.34], "O6": [6.39, 0.07, 7.67], "O7": [5.26, 9.32, 8.2], "O8": [0.66, 1.03, 1.53], "O9": [8.84, 0.95, 2.66], "O10": [10.87, 12.07, 1.11], "O11": [9.38, 11.71, 9.77], "O12": [6.05, 7.75, 5.73], "O13": [-0.02, 10.01, 6.0], "O14": [4.51, 11.76, 9.62], "O15": [1.56, 5.61, 8.23], "O16": [11.21, 8.66, 3.99], "O17": [11.54, 0.82, 5.4], "O18": [5.9, 6.75, 0.83], "O19": [7.16, 4.75, 2.52], "O20": [1.8, 0.62, 4.03], "O21": [7.2, 0.53, 4.96], "O22": [7.96, 9.6, 6.11], "O23": [4.5, 0.79, 4.02], "O24": [3.56, 0.02, 6.79], "O25": [3.08, 7.84, 4.44], "O26": [6.47, 4.81, 5.41], "O27": [0.07, 2.49, 7.71], "O28": [5.06, 8.99, 2.83], "O29": [5.75, 9.85, 0.23], "O30": [5.83, 5.74, 7.67], "O31": [6.92, 3.0, 7.99], "O32": [1.28, -0.21, 8.31], "O33": [3.61, 7.24, 7.67], "O34": [8.66, 7.79, 4.03], "O37": [6.62, 11.16, 2.57], "O38": [5.32, 1.03, 0.92], "O39": [1.05, 7.83, 2.24], "O40": [2.71, 9.22, 1.82], "O41": [3.02, 2.44, 11.02], "O42": [5.67, 3.49, 11.78], "O43": [0.24, 6.58, 4.5], "O44": [9.86, 4.73, 2.96], "O45": [0.64, 9.85, 1.39], "O46": [9.73, 10.14, 2.64], "O47": [5.38, 10.38, 5.49], "O48": [10.47, 8.76, 6.7], "O49": [2.84, 9.43, 9.11], "O50": [10.19, 4.1, 7.73], "O51": [1.8, 5.23, 10.86], "O53": [2.42, 4.69, 2.45], "O54": [10.82, 2.99, 1.18], "O55": [11.36, 3.54, 5.19], "O56": [1.14, 7.77, 6.45], "O57": [5.15, 6.29, 3.68], "O58": [8.7, 6.42, 0.5], "O59": [9.86, 6.79, 8.44], "O60": [10.64, 5.06, -0.76], "O61": [3.59, 4.51, 9.3], "O62": [9.1, 2.74, 9.92], "O64": [10.57, 11.31, 7.5], "O65": [2.84, 2.19, 8.26], "O66": [3.0, 2.65, 5.43], "O67": [12.58, 3.93, 2.93], "Te69": [6.78, 9.25, 4.7], "Te70": [9.24, 11.11, 1.05], "Te71": [9.79, 8.2, 2.63], "Te72": [0.62, 8.04, -1.23], "Te73": [4.93, 2.06, 10.57], "Te74": [8.26, 4.83, 4.08], "Te75": [10.93, 3.02, 3.22], "Te76": [1.97, 1.12, 7.02], "Te77": [3.53, 9.09, 7.42], "Te78": [1.29, -1.09, 10.03], "Te79": [0.8, 4.88, 1.67], "Te80": [2.77, 6.39, 9.5], "Te82": [5.35, 0.59, 6.01], "Te83": [8.82, 8.08, 7.21], "Te84": [7.15, 1.37, 3.28], "Te85": [7.3, 7.68, 0.13], "Te86": [10.75, 10.59, 5.77], "Te87": [0.89, 5.88, 6.22], "Te88": [11.88, 1.84, 0.13], "Te89": [11.02, 2.32, 6.58], "Te90": [5.08, 6.06, 5.65], "Te92": [3.73, 7.62, 2.74], "Te93": [8.28, 1.52, 8.8], "Te94": [0.06, 12.11, 3.29], "Te95": [11.18, 5.47, 8.52], "Te96": [3.18, 2.12, 3.67], "Te97": [0.53, 8.51, 4.66], "Te99": [5.27, 4.67, 2.03], "Te101": [2.03, 3.48, 9.73], "Te102": [5.0, 10.76, 1.66], "C103": [13.97, 9.0, 1.5]}}]}